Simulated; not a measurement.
{"formula": "Ba2Mg2GeSi", "space_group": "P4mm", "property": "optical response and colour of a metal", "method": {"name": "r²SCAN", "program": "dft", "known_error": "In our tests on 21 metals, its reflectance near 633 nm missed the measured one by 4 percentage points in the median, but by 19 to 28 in copper, TiN and AuAl₂, and in an earlier test by 38 in VN."}, "notes": ["The spectrum is that of independent particles, without local fields or spin–orbit coupling. The free electrons' damping isn't calculated, but taken as 0.1 eV. The transitions between bands are smeared by 0.1 eV, and their lifetimes, which would smooth peaks and dips, are left out.", "A reflectance is a flat surface's at normal incidence, and the colour is that of its mirror reflection in daylight. They and ε are means over polarisations. The film is free-standing and has that mean ε, and the sunlight is AM1.5G. The sphere is far smaller than the wavelength, and a value for a range is a mean over photon energy. The dip is the lowest clear local minimum from 390 to 750 nm, and its place is only rough."], "caution": "Some of these results are doubtful; see the notes after them.", "values": {"unscreened_plasma_energy_of_free_electrons_eV": null, "polarisation_of_plasmon_and_onset": "none, as they are those of the mean ε", "lowest_plasmon_eV": null, "interband_onset_eV": null, "reflectance_percent": {"450 nm": 47, "550 nm": 50, "633 nm": 50, "650 nm": 50}, "permittivity_at_633_nm": {"ε1": 17, "ε2": 21}, "dip_in_reflectance": {"wavelength_nm": 430, "reflectance_percent": 46}, "interband_ε2": {"0.5 eV": 8.3, "0.75 eV": 4.4, "1 eV": 4.0, "1.25 eV": 4.6, "1.5 eV": 5.7, "2 eV": 21, "3 eV": 17, "5 eV": 5.1}, "colour_CIELAB": {"L*": 76, "a*": -2, "b*": 3, "C*": 3}, "sunlight_absorbed_by_an_opaque_piece_percent": 56, "daylight_through_a_10_nm_film_percent": 21, "width_of_hyperbolic_range_eV": 0.0, "absorption_of_a_small_sphere_in_water_um2_per_um3": {"400 to 700 nm": 11, "700 to 1350 nm": 1.7}, "mean_interband_ε2_from_800_to_2500_nm": 4.8}, "structure": {"cell": {"a": 4.662, "c": 7.882}, "sites": [["Ba", "1a", 0, 0, 0], ["Ba", "1b", 0.5, 0.5, 0.3241], ["Mg", "2c", 0.5, 0, 0.6631], ["Ge", "1a", 0, 0, 0.4568], ["Si", "1b", 0.5, 0.5, 0.8641]], "relaxed_in": "r²SCAN", "starting_structure": "a calculated one from the Open Quantum Materials Database"}, "ground_state": {"method": "r²SCAN", "program": "dft", "energy_above_hull_meV_per_atom": 0, "magnetic_order": "none"}, "notes_on_the_results": {"notes": ["In this method it is a semimetal, whose few free carriers depend on how the Fermi level is smeared. Their plasma energy comes out about 1.2 eV (1.4 across c and 0.8 along c), which is too rough to count as a value, and the plasmon gets none either.", "Up to 8 eV, the mean ε₂ of the transitions between bands has a local peak of 21 at 2.1 eV. It is already over 1 at 0.3 eV, the lowest energy that is looked at, so no onset is given.", "The absorption of a small sphere of it in water has no strong, clear peak between 0.5 and 5 eV, but rises to 103 μm² per μm³ by 5 eV. The sphere's plasmon needs ε₁ near −3.5 and a small ε₂.", "From 3.09 eV to 3.45 eV, ε₁ is negative for one polarisation and positive for another. But to count as hyperbolic it has to be larger in size than ε₂ in both, and no such range is 0.05 eV wide. Within that stretch it comes nearest at 3.24 eV, where ε is 4.2 + 14i across c and −6.9 + 22i along c."]}, "run_times": {"this_property": ["r²SCAN single point with independent-particle optics (6 atoms, 384 k-points, 57 empty bands): 6.0 min on 4 vCPUs (AMD EPYC)."]}}